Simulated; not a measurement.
{"formula": "ScTiNb", "space_group": "P4/nmm", "property": "Bader charges", "method": {"name": "r²SCAN, with Bader's analysis of the density", "program": "our DFT code", "known_error": "In our tests on over 100 crystals, our DFT code's and VASP's mean charges of an element differed by 0.01 e in the median, and by about 0.3 e at most, in perchlorates, where our DFT code's match a calculation with all the electrons."}, "notes": ["A Bader charge is not an oxidation state: in a salt it's usually smaller, and in an alloy it also counts how the atoms share the space.", "Our own script averages the atoms' charges, and gives any maximum of the density on a bond between two like atoms of a non-metal or metalloid to those atoms.", "Electrons between the atoms, as in an electride, count as an atom's unless the density has a maximum there.", "The remaining notes are on the crystal's structure and ground state.", "r²SCAN can give a metal moments that are too large, or that the real one lacks, and can choose the wrong order."], "caution": "The crystal's structure or ground state is in some doubt; see the notes after the results.", "values": {"mean_charges_e": {"Sc": 0.92, "Ti": -0.36, "Nb": -0.56}, "mean_basin_volumes_Å3": {"Sc": 17.2, "Ti": 22.3, "Nb": 21.4}}, "structure": {"origin_choice": 2, "cell": {"a": 3.35, "c": 10.865}, "sites": [["Sc", "2c", 0.25, 0.25, 0.1123], ["Ti", "2c", 0.25, 0.25, 0.713], ["Nb", "2c", 0.25, 0.25, 0.4274]], "relaxed_in": "r²SCAN", "starting_structure": "a calculated one from the Alexandria database"}, "ground_state": {"method": "r²SCAN", "program": "our DFT code", "energy_above_hull_meV_per_atom": 62, "magnetic_order": "antiferromagnetic"}, "notes_on_the_results": {"notes": ["The remaining notes are on the crystal's structure and ground state.", "In its magnetic order, a distortion strains the crystal by up to 0.4%, which is averaged out in the structure that is given."]}, "run_times": {"this_property": ["Our DFT code, r²SCAN single point with Bader charges (12 atoms, 384 k-points, spin-polarised): 44 s on 16 vCPUs (AMD EPYC)."]}}